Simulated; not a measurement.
{"formula": "MnPt", "space_group": "P4/mmm", "property": "dilute substitutional solute", "of": {"solute": "Sb"}, "method": {"name": "r²SCAN supercell, relaxed in a fixed cell and corrected for its strain", "program": "dft", "known_error": "In pure non-magnetic metals, plain r²SCAN missed 22 measured heats of solution by 0.13 eV on average and up to 0.5, 32 changes of volume by 0.6 Å³ and up to 3.8, with transition metals' the worst, and 18 bindings with a vacancy by 0.07 eV and up to 0.2, and all three heats at saturation were 0.3 to 0.7 eV too high; no compound was checked; no magnet was checked in this functional."}, "notes": ["One atom of Sb took the place of one of Mn or Pt in an antiferromagnetic supercell of 48 atoms that repeats every 9.3 Å, and the atoms were relaxed in the fixed cell. Each of two unlike sites was calculated.", "No site between the atoms was calculated. Each relaxation kept its starting symmetry, so a lower form with less would have been missed. Zero-point motion and the entropy of vibrations are left out.", "The values leave out spin–orbit coupling.", "The remaining notes are on the crystal's structure and ground state.", "r²SCAN can give a metal moments that are too large, or that the real one lacks, and can choose the wrong order.", "r²SCAN's large moments on Mn made several metals' volumes over 5% too large in our tests."], "caution": "Some of these results are doubtful; see the notes after them.", "structure": {"cell": {"a": 2.834, "c": 3.659}, "sites": [["Mn", "1a", 0, 0, 0], ["Pt", "1d", 0.5, 0.5, 0.5]], "relaxed_in": "r²SCAN", "starting_structure": "a measured one from the Crystallography Open Database"}, "values": {"replaces": "Mn", "heat_of_solution_from_its_element_eV": 1.01, "chemical_potential_of_the_replaced_atom_for_that_heat_from_its_element_eV": -1.23, "heat_of_solution_at_saturation_eV": 1.66, "change_of_volume_Å3_per_solute_atom": 9.7}, "ground_state": {"method": "r²SCAN", "program": "dft", "energy_above_hull_meV_per_atom": 0, "magnetic_order": "antiferromagnetic"}, "notes_on_the_results": {"notes": ["Its heat of solution on Mn is 1.01 eV, counted from rhombohedral Sb (space group R-3m). That is for the growth of the host that favours the solute most, with a chemical potential, counted from the element at 0 K, of −1.23 eV for Mn, in equilibrium with solid Mn₃Pt₅ (structure by analogy). It would be 2.11 eV on Pt, in the growth that favours each. At saturation the heat on Mn is 1.66 eV, with chemical potentials, counted from the elements at 0 K, of −0.65 eV for Sb and −1.23 eV for Mn, in equilibrium with solid Mn₃Pt₅ (structure by analogy) and solid PtSb₂ from the Materials Project. The higher that is, the less dissolves.", "Relaxing moves the nearest atoms: 8 Pt by 0.04 Å outwards on average; 4 Mn by 0.09 Å outwards on average. By the cell's stress and the host's bulk modulus, each atom of Sb would swell the crystal by 9.7 Å³, or 66% of a mean atom's volume. For the fixed cell's strain, 0.05 eV has been taken off its energy there. For so large a misfit, larger cells changed the heats by up to 0.2 eV in our tests. The Sb has next to no moment."]}, "run_times": {"this_property": ["Choice of a supercell: 3 s on 16 vCPUs (Intel Xeon).", "r²SCAN single point, 3 runs (4 atoms, 2,592 k-points, spin-polarised): 36 to 39 s each on 4 vCPUs (AMD EPYC), summing to 1.9 min.", "r²SCAN single point, 2 runs (48 atoms, 216 k-points, spin-polarised): 4.8 to 5.3 min each on 16 vCPUs (AMD EPYC).", "r²SCAN relaxation in a fixed cell, 4 runs (48 atoms, 3×3×3 k-mesh, spin-polarised, 4 steps): 69 to 80 s each on 16 vCPUs (AMD EPYC), summing to 5.0 min.", "Together these used 4.2 vCPU-hours.", "Its runs, timed or not, include those on the perfect crystal, but not any shared ones behind its elements' energies and its competing phases."]}}